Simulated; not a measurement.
{"formula": "CoV2O6", "space_group": "Amm2", "property": "relaxed structure and formation energy", "method": {"name": "r²SCAN+U (U = 2.3 eV on Co and 1 eV on V)", "program": "dft", "known_error": "On oxides and halides with a U in our tests, it missed measured formation enthalpies by 0.03 eV per atom and volumes by 1% on average. Its competing phases and elements may have used any of our builds. Put on one zero, their energies agreed within 0.13 meV per atom in nine of ten, but about one magnetic run in fifty ended in another state."}, "notes": ["A learned potential took the relaxation's first steps, and DFT finished it. No distortion of lower symmetry was looked for, except any that an order of spins or orbitals brings, so the crystal may be unstable against one.", "The hull is built from a list of measured and predicted phases of these elements, in the same method. Most of those were relaxed by a learned potential and then loosely by DFT, which in a few left the potential's cell as it was.", "The energies of the metals with a U, and of O₂, F₂ and Cl₂, each have a shift that is fitted to measured formation enthalpies.", "A label such as V1 counts that element's sites, in the structure's order.", "The formation energy is relative to Co's fitted energy, V's fitted energy and O₂'s fitted energy.", "Its gap is called direct or indirect in the zone of the magnetic cell, which is twice as large as the crystal's primitive cell and folds its bands.", "In our tests on oxides, the gap in r²SCAN with a U missed measured ones by 0.5 eV on average, and was about as often too wide as too narrow.", "r²SCAN+U can choose the wrong magnetic order, or give one to a crystal that really has none."], "caution": "Some of these results are doubtful; see the notes after them.", "values": {"formation_energy_eV_per_atom": -2.041, "energy_above_hull_meV_per_atom": 84, "band_gap_eV": 1.73, "gap_is_direct": false, "least_direct_gap_eV": 1.84, "density_g_per_cm3": 3.19, "volume_Å3_per_atom": 14.83, "magnetic_order": "antiferromagnetic", "kind_of_order_is_decided_in_this_method": true, "net_moment_μB_per_formula_unit": 0.0, "dimensions_of_bonding": 3, "is_polar": true, "nearest_neighbours_Å": {"V–O": 1.57, "Co–O": 1.96}, "neighbours": {"Co": "5 O (1 at 1.96 and 4 at 2.04 Å) [CoO₅ square pyramid]", "V1": "5 O (1 at 1.64 and 4 at 1.85 Å) [VO₅ square pyramid]", "V2": "5 O (1 at 1.57 and 4 at 1.88 Å) [VO₅ square pyramid]", "O1": "1 V at 1.64 Å and 1 Co at 1.96 Å (V–O–Co 180°)", "O2": "1 V at 1.57 Å", "O3": "2 V at 1.85 and 1.88 Å and 1 Co at 2.04 Å"}, "shortest_distances_of_other_pairs_Å": {"V–V": 2.84, "Co–V": 2.96}, "lowest_mixture_of_other_formulas": [{"formula": "Co2V2O7", "space_group": "P2_1/c", "share_of_atoms": 0.611, "formation_energy_eV_per_atom": -2.01, "structure_is_from": "the Materials Project"}, {"formula": "V2O5", "space_group": "P4/n", "share_of_atoms": 0.389, "formation_energy_eV_per_atom": -2.296, "structure_is_from": "our own calculations"}], "energy_above_that_mixture_meV_per_atom": 80}, "measured": ["Measured on CoV2O6 (P-1): saturation moment per atom 0.3556 μB (single crystal, in a saturating field, magnetisation).", "Measured on CoV2O6 (P-1): saturation moment per atom 0.3222 μB (powder, in a saturating field, 2 K, magnetisation isotherm).", "Measured on V2CoO6 (C2): volume 11.12 Å³/atom (diffraction)."], "structure": {"cell": {"a": 5.149, "b": 5.448, "c": 9.516}, "sites": [["Co", "2a", 0, 0, 0], ["V", "2a", 0, 0, 0.3783], ["V", "2b", 0.5, 0, 0.5045], ["O", "2a", 0, 0, 0.2061], ["O", "2b", 0.5, 0, 0.6696], ["O", "8f", 0.2429, 0.2212, 0.4439]], "relaxed_in": "r²SCAN+U (U = 2.3 eV on Co and 1 eV on V)", "before_relaxation": {"source": "a calculated one from the Alexandria database", "space_group": "Amm2", "cell": {"a": 5.237, "b": 5.486, "c": 9.701}, "sites": [["Co", "2a", 0, 0, 0], ["V", "2a", 0, 0, 0.3754], ["V", "2b", 0.5, 0, 0.5003], ["O", "2a", 0, 0, 0.2025], ["O", "2b", 0.5, 0, 0.6661], ["O", "8f", 0.2421, 0.2235, 0.4411]]}}, "notes_on_the_results": {"notes": ["Through its 5 O, Co shares edges with 2 V, and corners with 5 V. Through its 5 O, V1 shares edges with 2 Co and 2 V, and a corner with 1 Co. Through its 5 O, V2 shares edges with 2 V, and corners with 4 Co.", "The crystal lies 84 meV per atom above another structure of this formula, one from the Materials Project in space group C2/m. That structure has a formation energy of −2.125 eV per atom and 11.1 Å³ per atom, and is listed with 9 atoms in its primitive cell. On its own mesh of k-points, that structure's gap is 2.4 eV in r²SCAN+U (a full calculation may find another magnetic order, and a gap that differs by about 1 eV).", "The V₂O₅ in the mixture lies 11 meV per atom below a measured form, which is in space group Pmmn (COD 2020756).", "Another structure of this formula, a measured one (COD 2002873) in space group P-1, lies 82 meV per atom below the crystal.", "Occupations of the d shells' natural orbitals, out of 1 for each spin, with U = 2.3 eV on Co and 1 eV on V: Co, majority 0.99 × 4, 0.98 and minority 0.98 × 2, 0.13, 0.08, 0.05; V1, majority 0.37 × 2, 0.35, 0.34, 0.17 and minority 0.37, 0.36, 0.35, 0.33, 0.17; V2, 0.40, 0.35, 0.34, 0.33, 0.18 in both spins.", "The electrons with a U may settle in several states, and this is the lowest that a search found in this cell."]}, "run_times": {"relaxation_and_ground_state": ["The learned potential PET-OMat, first guess at the structure, which DFT may not use (9 atoms): 9 s on 4 vCPUs (AMD EPYC).", "r²SCAN+U single point, 16 runs: from 9 s (9 atoms, 72 k-points, light settings) to 39 s (18 atoms, 54 k-points, spin-polarised, light settings) on 4 vCPUs (Intel Xeon), summing to 5.7 min.", "r²SCAN+U single point, 2 runs (18 atoms, spin-polarised): 17 s (72 k-points, light settings) and 21 s (144 k-points) on 16 vCPUs (Intel Xeon).", "r²SCAN+U search for the lowest filling of the orbitals, 2 runs (spin-polarised, light settings): 17 s (18 atoms, 12 k-points) and 41 s (9 atoms, 3×3×3 k-mesh) on 4 vCPUs (Intel Xeon).", "r²SCAN+U relaxation (9 atoms, 72 k-points, spin-polarised, 7 steps): 30 s on 4 vCPUs (Intel Xeon).", "r²SCAN+U single point with band energies, 2 runs (18 atoms, 144 k-points, spin-polarised): 29 s (bands at 29 k-points) and 60 s (bands at 89 k-points) on 16 vCPUs.", "Together these used 63 vCPU-minutes."]}}